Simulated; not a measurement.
{"property": "capture of carriers at a defect's level", "host": "α-quartz SiO₂", "formula": "SiO2", "space_group": "P3_221", "defect": "P on a site of O", "symbol": "P_O", "level": "(+4/+3)", "method": "Every value is calculated by DFT, and not measured, in our plane-wave PAW DFT code. Each is under its method's name: the screened hybrid HSE06; DD-r²SCAN, which is r²SCAN with a share of 1/ε∞ = 0.417 of unscreened exact exchange; the middle-range hybrid HISS; or plain r²SCAN, whose gap is too narrow. The cell has 144 sites, on r²SCAN's lattice, with one mean-value k-point and smooth cutoffs centred on 510 eV (HSE06 and HISS) and 540 eV (DD-r²SCAN and r²SCAN). Each charge's start came from a search of many sites, shapes and spins in r²SCAN and HSE06. HSE06 relaxed those starts. To find two states that a downhill path joins, one charge's structure is then given the other charge and relaxed. Each method relaxed both states at those spins, and followed each along the line through the minima, with closed shells kept unpolarised. Lower electronic states were searched for at both minima's structures, and not at the other points. The points take a looser SCF tolerance than the default, which moved a test's energy by under 0.2 meV. Where the carrier leaves its orbital on the defect, the difference of the two curves is extended as a straight line. Levels have Kumagai and Oba's correction (Phys. Rev. B 89, 195205), and count from that method's own band edges. The ions beyond the cell are added, as a second vibration that a point charge displaces, to the relaxation energies, Huang–Rhys factors, light, barriers and cross-sections. Cross-sections follow Alkauskas, Yan and Van de Walle (Phys. Rev. B 90, 075202), on each method's anharmonic curves. All take HSE06's electron–phonon coupling with the bands within 26 meV of the edge, uncorrected for the cell's charge, and a point charge's Sommerfeld factor at HSE06's harmonic mean mass. That analysis is by our own code. There is no spin–orbit coupling, dispersion term, vibrational entropy or narrowing of the gap by vibrations.", "lab_check": {"result": "This kind missed most of the marks that were set before it was compared with measurements. Only its levels passed. The figures are HSE06's, mostly for Si, Ge and GaN, and no gate oxide or silicon nitride was checked.", "levels": "Passed in HSE06 and DD-r²SCAN, and missed in the other two. 55 of 57 were found, and missed by 0.13 eV on average (10% of the gap), and by up to 0.67. DD-r²SCAN's missed by 0.13, HISS's by 0.18 and r²SCAN's by 0.28. Differences within a host missed by 0.14 eV, which is 90% of their mean size, though those over 0.2 eV had the right sign in 93% of pairs. The only three in oxides (Ga₂O₃ and ZnO) were all about 0.4 eV too shallow (34 to 71% of their depth). HSE06's gaps of GaN and AlN are 8% too narrow, and the other hybrids' 5 to 16% too wide. Oxides' gaps may be further off.", "relaxation_energies": "Missed. 20 were too large by 0.17 eV on average (53% of the measured mean), as an offset and not a factor, and the other hybrids' were larger still. In GaN about 0.07 eV of that comes from how the measured ones are defined. Changes within a host were good to 28%, and those over 0.1 eV had the right sign in 96% of pairs. Ten phonon energies were 37% too low, largely as they leave out the ions beyond the cell.", "light": "Missed. All 16 energies were too low, by 0.45 eV on average (17%; DD-r²SCAN's missed by 12% and HISS's by 11%) and by up to 1.3 in ZnO, though changes over 0.2 eV within a host all had the right sign. Ten widths in GaN were within 11% on average, but their order was unreliable.", "cross_sections": "Missed badly. 30 of 44 got a value. The 16 that release under three times their relaxation energy were off by a median factor of 10, and by up to 10⁵. The other 14 were off by a median factor of about 6,000, and by up to 10¹⁰ or more, nearly all too low, as were all 7 at attractive centres.", "barriers": "Missed. The cross-sections' own had a value for only 11, which missed by 0.02 eV on average, or as much as their size. Of the 16 classical barriers on the curves, 8 were under 0.1 eV, and the rest were 0.12 to 2.3 eV. So a high barrier or a small cross-section here doesn't show that the real capture is slow."}, "known_error": "A random sample, of 69 levels of 25 defects, was repeated in HSE06 in a cell about twice as large, at one k-point. In gaps over 2 eV the levels moved by 0.3% of the gap on average, the relaxation energies by 1.5% of their mean and the barriers by 5% of theirs. In narrower gaps those were 1.3%, 7% and 27%, the last mostly in a few cases. Cross-sections typically moved under twofold, but at worst by over 10⁵ (in Ge). By the later, fuller set of those repeats, about one in nine distances between the minima, and one in seven Huang–Rhys factors, moved by 10% or more. Searching 26 crossings in all coordinates changed their barriers by about 20% of their mean, and lowered 5 by over 0.1 eV. In a small cell, VASP's HSE06 repeated 172 sums of the two relaxation energies to 0.3% of their mean in the wider gaps, and to 0.5% in the narrower. In one more it ended in another electronic state, and was 55% higher. A barrier that rests on an extended curve is rough. Searching 47 defects again, with three times the random moves, found a state that was over 0.1 eV lower at 5 of their 154 stable charges (3%), all in oxides.", "definitions": "Q is the mass-weighted distance along the straight line from the higher charge's minimum (x = 0) to the lower's (x = 1). A charge's relaxation energy is its energy at the other's structure above its own minimum. Its phonon energy is from the cell's curvature along Q about that minimum, and its Huang–Rhys factor counts the phonons in its relaxation. A barrier on the curves is the least classical energy at which the two states meet, with the carrier at its band's edge. Tunnelling or a crossing off the line can make a real activation energy far lower, and a repulsive centre's field adds to it. Marcus's is (released − λ)²/4λ, for the mean relaxation energy λ, where the two are within twofold. A capture is inverted if it releases more than the final charge's relaxation energy. Light's energies are vertical ones, between the level and that band's edge. They're given where they lie in the gap and both charges keep the carrier on the defect, and don't show that it glows. A width is at half height, for a Gaussian. It takes one vibration along the line for all those in the cell, and so is narrower than they would give wherever soft and stiff ones both take part. A cross-section is for direct capture by many phonons alone, into one final structure, and is the coefficient over √(3kT/m), with the density-of-states mass. It leaves out capture through excited or hydrogen-like states, other vibrations, Auger capture and light, so a real one can be far larger. The carrier is taken to be in its band, though many oxides trap holes by themselves. A host's atom between the sites, with an empty site beside it, has sometimes just swung aside by about 1 Å, with its bonds whole. A small v is a vacancy.", "notes_with_values_in_HSE06_unless_they_name_another_method": ["Some of these results are doubtful; see the notes after them."], "band_gap_eV": {"HSE06": 7.82, "DD-r²SCAN": 10.58, "HISS": 8.97, "r²SCAN": 6.61}, "level_above_valence_band_eV": {"HSE06": 3.24, "DD-r²SCAN": 5.05, "HISS": 3.99, "r²SCAN": 2.44}, "distance_between_the_minima_u½Å": {"HSE06": 2.38, "DD-r²SCAN": 2.77, "HISS": 2.48, "r²SCAN": 2.64}, "longest_move_of_an_atom_Å": {"HSE06": 0.23, "DD-r²SCAN": 0.29, "HISS": 0.25, "r²SCAN": 0.27}, "part_of_each_relaxation_energy_from_ions_beyond_the_cell_eV": 0.33, "states": [{"charge": 4, "net_spin_μB": 1, "structure_in_HSE06": "One Si lies between the sites, with 4 O at 1.57 to 1.80 Å. One P lies between the sites, with 2 O at 1.56 to 1.88 Å. A 4-fold site of Si is empty, 1.48 Å from the Si, 4.43 Å from the Si and 2.70 Å from the P. A 4-fold site of Si is empty, 4.53 Å from the Si, 2.36 Å from the Si and 1.81 Å from the P. A 2-fold site of O is empty, 3.09 Å from the Si, 3.55 Å from the Si and 1.36 Å from the P.", "relaxation_energy_eV": {"HSE06": 1.16, "DD-r²SCAN": 1.26, "HISS": 1.22, "r²SCAN": 1.14}, "phonon_energy_meV": {"HSE06": 37, "DD-r²SCAN": 37, "HISS": 38, "r²SCAN": 34}, "Huang_Rhys_factor": {"HSE06": 25.0, "DD-r²SCAN": 28.0, "HISS": 26.0, "r²SCAN": 26.0}}, {"charge": 3, "net_spin_μB": 0, "structure_in_HSE06": "One Si lies between the sites, with 4 O at 1.57 to 1.82 Å. One Si lies between the sites, with 4 O at 1.56 to 1.75 Å and 1 Si at 2.60 Å. One P lies between the sites, with 1 O at 1.64 Å. A 4-fold site of Si is empty, 1.46 Å from the Si, 4.42 Å from the Si and 2.56 Å from the P. A 4-fold site of Si is empty, 4.51 Å from the Si, 2.35 Å from the Si and 1.68 Å from the P. A 2-fold site of O is empty, 3.07 Å from the Si, 3.54 Å from the Si and 1.15 Å from the P.", "relaxation_energy_eV": {"HSE06": 1.14, "DD-r²SCAN": 1.19, "HISS": 1.18, "r²SCAN": 1.09}, "phonon_energy_meV": {"HSE06": 34, "DD-r²SCAN": 29, "HISS": 33, "r²SCAN": 30}, "Huang_Rhys_factor": {"HSE06": 27.0, "DD-r²SCAN": 32.0, "HISS": 29.0, "r²SCAN": 28.0}}], "electron_capture": {"reaction": "P_O(+4) + e⁻ → P_O(+3)", "centre": "attractive", "energy_released_eV": {"HSE06": 4.59, "DD-r²SCAN": 5.53, "HISS": 4.98, "r²SCAN": 4.16}, "barrier_rests_on_an_extended_curve_in": "HSE06", "barrier_on_the_curves_eV": {"HSE06": "over 2.5", "DD-r²SCAN": "over 2.5", "HISS": "over 2.5", "r²SCAN": "over 2.5"}, "Marcus's_barrier_eV": {"HSE06": "over 2.5", "DD-r²SCAN": "over 2.5", "HISS": "over 2.5", "r²SCAN": 2.09}, "emitted_light_eV": {"HSE06": 3.45, "DD-r²SCAN": 4.34, "HISS": 3.8, "r²SCAN": 3.07}, "its_width_at_0_K_eV": {"HSE06": 0.61, "DD-r²SCAN": 0.61, "HISS": 0.62, "r²SCAN": 0.58}, "absorbed_light_that_frees_the_carrier_eV": {"HSE06": 5.75, "DD-r²SCAN": 6.79, "HISS": 6.2, "r²SCAN": 5.3}, "doubts_on_the_cross_section": "In HSE06 the capture releases over three times its relaxation energy, where one vibration gives far too little, and other routes usually take over. An attractive centre often captures much faster through its hydrogen-like states.", "direct_multiphonon_cross_section_at_300_K_cm²": {"HSE06": "under 1e-24", "DD-r²SCAN": "under 1e-24", "HISS": "under 1e-24", "r²SCAN": "under 1e-24"}, "in_HSE06": {"coupling_eV_per_u½Å": 0.035, "coupling_taken_at": "P_O(+3)", "Sommerfeld_factor_at_300_K": 100.0}}, "hole_capture": {"reaction": "P_O(+3) + h⁺ → P_O(+4)", "centre": "repulsive", "energy_released_eV": {"HSE06": 3.24, "DD-r²SCAN": 5.05, "HISS": 3.99, "r²SCAN": 2.44}, "barrier_rests_on_an_extended_curve_in": "DD-r²SCAN", "barrier_on_the_curves_eV": {"DD-r²SCAN": "over 2.5"}, "Marcus's_barrier_eV": {"HSE06": 0.95, "DD-r²SCAN": "over 2.5", "HISS": 1.62, "r²SCAN": 0.4}, "emitted_light_eV": {"HSE06": 2.07, "DD-r²SCAN": 3.79, "HISS": 2.77, "r²SCAN": 1.31}, "its_width_at_0_K_eV": {"HSE06": 0.62, "DD-r²SCAN": 0.61, "HISS": 0.62, "r²SCAN": 0.6}, "absorbed_light_that_frees_the_carrier_eV": {"HSE06": 4.37, "DD-r²SCAN": 6.24, "HISS": 5.18, "r²SCAN": 3.53}, "no_cross_section": "No usable electron–phonon coupling was obtained."}, "agreement_between_methods": {"the_level_lies": {"in the gap's lower half": "HSE06, DD-r²SCAN, HISS and r²SCAN"}, "the_lower_barrier_on_the_curves_is": {"the hole's": "HSE06, HISS and r²SCAN", "neither, within 0.05 eV or both too high": "DD-r²SCAN"}, "the_electron's_capture_is": {"inverted": "HSE06, DD-r²SCAN, HISS and r²SCAN"}, "the_hole's_capture_is": {"inverted": "HSE06, DD-r²SCAN, HISS and r²SCAN"}, "range_of_λ_among_the_hybrids_as_percent_of_its_mean": 7}, "atoms_in_HSE06": {"orbital_that_takes_the_carrier": "By Löwdin's projections at x = 0.5 and one k-point, which can make like atoms differ, it has 84% on P1 (mostly p) and 8% on O1 (mostly p), and 1% on the half of the atoms that is furthest from the defect.", "bonds_and_near_distances_that_change_most_Å_from_+4_to_+3": ["O10–P1 1.882 → 2.194", "P1–O1 1.563 → 1.644", "Si5–O10 1.726 → 1.663", "Si4–O10 1.725 → 1.663", "Si3–O1 1.660 → 1.617", "Si6–O11 1.618 → 1.595"], "columns": "atom | place at x = 0, in Å from the defect's middle | move to x = 1, in Å | moments at x = 0 and 1, in μB | Bader charges likewise", "nearest_atoms": ["Si1 | -2.39 -1.84 -0.92 | 0.01 0.00 0.00 | 0.00 0.00 | 3.31 3.31", "P1 | -0.23 1.68 -0.57 | 0.08 -0.21 -0.05 | 0.71 0.00 | 1.57 0.80", "Si2 | 2.32 -0.41 1.84 | -0.02 0.02 0.00 | 0.00 0.00 | 3.33 3.33", "O1 | -1.55 1.78 -1.40 | -0.08 -0.09 0.10 | 0.11 0.00 | -1.61 -1.61", "O2 | -2.53 -0.72 0.16 | -0.02 -0.03 0.02 | 0.00 0.00 | -1.65 -1.65", "O3 | -1.35 -1.42 -2.01 | 0.01 0.01 0.00 | 0.00 0.00 | -1.65 -1.65", "O4 | 2.98 -0.28 0.41 | -0.02 0.02 0.00 | 0.00 0.00 | -1.67 -1.67", "O5 | 1.22 -1.55 1.87 | 0.01 -0.01 0.01 | 0.00 0.00 | -1.66 -1.67", "O6 | 1.72 0.96 2.42 | -0.01 0.00 0.04 | 0.00 0.00 | -1.66 -1.67", "O7 | -3.86 -2.52 -1.55 | 0.01 0.00 -0.01 | 0.00 0.00 | -1.69 -1.69", "O8 | -2.22 -3.44 -0.24 | 0.01 -0.01 -0.01 | 0.00 0.00 | -1.69 -1.69", "O9 | 3.60 -0.81 3.04 | 0.00 0.01 -0.01 | 0.00 0.00 | -1.69 -1.69", "O10 | 0.04 3.49 -0.12 | 0.08 0.08 0.08 | 0.03 0.00 | -1.62 -1.62", "O11 | -1.79 2.87 1.48 | -0.01 0.05 0.05 | 0.02 0.00 | -1.67 -1.68", "Si3 | -2.57 2.24 -2.62 | 0.06 -0.05 0.07 | 0.01 0.00 | 3.35 3.34", "Si4 | -1.24 4.19 0.79 | 0.06 -0.02 -0.01 | 0.01 0.00 | 3.34 3.35", "Si5 | 1.26 4.34 -1.00 | -0.01 0.01 0.02 | 0.01 0.00 | 3.34 3.35", "Si6 | -2.63 2.20 2.69 | 0.01 0.00 0.00 | 0.01 0.00 | 3.36 3.36"]}, "curves_in_HSE06": {"columns": "x | Q in u½Å | the cell's energy in eV above its own minimum, of P_O(+4) | of P_O(+3). Brackets mark a point that the curve leaves out, as one charge's electrons are changing their state there or before it, and a dash one that wasn't obtained.", "points": ["-1.38 | -3.28 | 2.670 | (5.131)", "-1.08 | -2.57 | 1.452 | 3.718", "-0.75 | -1.80 | 0.638 | 2.570", "-0.40 | -0.94 | 0.161 | 1.602", "0.00 | 0.00 | 0.000 | 0.805", "0.25 | 0.60 | 0.057 | 0.447", "0.50 | 1.19 | 0.219 | 0.196", "0.75 | 1.79 | 0.479 | 0.049", "1.00 | 2.38 | 0.829 | 0.000", "1.42 | 3.39 | 1.616 | 0.136", "1.89 | 4.51 | 2.748 | 0.593", "2.38 | 5.67 | 4.181 | 1.392", "2.90 | 6.91 | 5.974 | 2.590"]}, "host_crystal": {"primitive_cell_Å": ["4.9192 0.0000 0.0000", "-2.4596 4.2602 0.0000", "0.0000 0.0000 5.4160"], "supercell_matrix": [[-2, 1, 0], [-2, -3, 0], [2, 1, 2]], "nearest_image_Å": 13, "means_over_directions_in_r²SCAN": {"optical_permittivity": 2.4, "static_permittivity": 4.5, "mean_longitudinal_optical_phonon_meV": 124}, "masses_of_one_band_and_valley_in_HSE06": {"electron": {"density_of_states": 0.49, "harmonic_mean": 0.49}, "hole": {"density_of_states": 4.2, "harmonic_mean": 3.0}}}, "notes_on_the_results": {"notes_with_values_in_HSE06_unless_they_name_another_method": ["In P_O(+4), P has left its site.", "This P_O(+3) lies 1.49 eV above the lowest that was found at that charge, and so is metastable. The level between the two charges' lowest states is at 1.75 eV from the valence band's edge.", "In P_O(+3), P has left its site.", "P_O(+3) is never the lowest charge (a negative U), by at least 0.25 eV: +4 and +2 are equal at 1.50 eV from the valence band's edge.", "At its own structure P_O(+3) has a lower electronic state than the one whose values are given: by 0.11 eV in HSE06 (net spin 0 μB), 0.34 eV in DD-r²SCAN (net spin 0 μB), 0.15 eV in HISS (net spin 0 μB) and 0.32 eV in r²SCAN (net spin 0 μB).", "In HSE06, DD-r²SCAN, HISS and r²SCAN the charge correction of P_O(+4) is large or fits poorly, so the level is less sure.", "In HSE06, DD-r²SCAN, HISS and r²SCAN the charge correction of P_O(+3) is large or fits poorly, so the level is less sure.", "A level that involves a strongly relaxed state can depend on the cell. "]}, "run_times": ["HSE06 relaxation and search for lower electronic states in our DFT code, 4 runs (144 atoms): 17 to 86 s each on one H200.", "HSE06 in our DFT code: both charges' relaxations, the points of both curves, and the searches for lower electronic states (144 atoms): 183 s on one H200.", "HSE06 relaxation of the perfect supercell, and band edges in the primitive cell, in our DFT code (144 atoms): 15 s on one H200.", "HSE06 electron–phonon couplings with the band edges in our DFT code (144 atoms): 96 s on one H200.", "DD-r²SCAN in our DFT code: both charges' relaxations, the points of both curves, and the searches for lower electronic states (144 atoms): 310 s on one H200.", "DD-r²SCAN relaxation of the perfect supercell, and band edges in the primitive cell, in our DFT code (144 atoms): 14 s on one H200.", "HISS in our DFT code: both charges' relaxations, the points of both curves, and the searches for lower electronic states (144 atoms): 305 s on one H200.", "HISS relaxation of the perfect supercell, and band edges in the primitive cell, in our DFT code (144 atoms): 24 s on one H200.", "r²SCAN in our DFT code: both charges' relaxations, the points of both curves, and the searches for lower electronic states (144 atoms): 1,945 s on 32 vCPUs (AMD EPYC).", "r²SCAN relaxation of the perfect supercell, and band edges in the primitive cell, in our DFT code (144 atoms): 10 s on 32 vCPUs (AMD EPYC)."]}